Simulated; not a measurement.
{"formula": "Nb2AuZn", "space_group": "P2_1/m", "property": "magnetic ground state among collinear orders", "method": {"name": "r²SCAN", "program": "dft", "known_error": "On metals with no moment on V to Ni or in an f shell in our tests, it told rightly whether a magnet has a net moment or is an antiferromagnet in 4 of 7, gave moments to 7 of 18 that have no magnetic order, and made weak magnets' moments several times too large. Its competing phases and elements may have used any of our builds. Put on one zero, their energies agreed within 0.13 meV per atom in nine of ten, but about one magnetic run in fifty ended in another state."}, "notes": ["The moments are spins alone, and a site's is that within a sphere whose radius is about 0.4 of its atom's shortest bond.", "A label such as Nb1 counts that element's sites, in the structure's order.", "The values with spin–orbit coupling rest on a further run, with no atom moved and the spins started along c. All the others leave it out."], "caution": "Some of these results are doubtful; see the notes after them.", "values": {"magnetic_order": "antiferromagnetic", "kind_of_order_is_decided_in_this_method": false, "net_moment_μB_per_formula_unit": 0.0, "site_moments_μB": {"Nb1": [0.2, -0.2], "Nb2": [0.04, -0.04]}, "with_spin_orbit": {"sizes_of_spin_moments_μB": {"Nb": {"from": 0.04, "to": 0.18}}}, "without_it_on_the_same_k_points": {"sizes_of_spin_moments_μB": {"Nb": {"from": 0.04, "to": 0.19}}}, "list_of_orders": [{"order": "the ground state's order (spins opposed in all of the Nb1–Nb1 pairs at 3.41 Å)", "energy_meV_per_magnetic_atom": -1.1}, {"order": "parallel spins (0.1 μB on Nb)", "energy_meV_per_magnetic_atom": 0}, {"order": "no moments", "energy_meV_per_magnetic_atom": 2.2}]}, "structure": {"cell": {"a": 5.469, "b": 4.424, "c": 5.707, "beta": 104.5}, "sites": [["Nb", "2e", 0.1341, 0.25, 0.2228], ["Nb", "2e", 0.6286, 0.25, 0.9218], ["Au", "2e", 0.6714, 0.25, 0.4295], ["Zn", "2e", 0.1276, 0.25, 0.7455]], "relaxed_in": "r²SCAN", "starting_structure": "a calculated one from the Alexandria database"}, "ground_state": {"method": "r²SCAN", "program": "dft", "energy_above_hull_meV_per_atom": 108}, "notes_on_the_results": {"notes": ["By their coarse meshes of k-points, the list's energies can be several meV off.", "The magnetic order is undecided, since the lowest states are too close to rank with confidence. The values are for one of them. Spins are opposed in all of the Nb1–Nb1 pairs at 3.41 Å and in none at 4.40 Å. The spins form (101) layers 1.0 to 2.4 Å apart, two up and two down. DFT often gives a metal weak moments that the real one lacks, so this one's may not be real.", "This is the lowest state found from ten collinear starts. The list's distances and energies, per magnetic atom, are from rougher runs with fewer k-points, on the structure relaxed from parallel spins. With the full k-points, and relaxed only where that promised a gain, this state lies 1.7 meV per magnetic atom below parallel spins. Relaxing this order promised next to no gain, so its structure is the one to which the parallel start relaxed. The atoms that count as magnetic here are half of the Nb."]}}